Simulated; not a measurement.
{"formula": "KY2CuBr8", "space_group": "P-1", "property": "effective masses", "method": {"name": "r²SCAN+rVV10 without spin–orbit coupling or phonons, as the bare bands' conductivity masses, averaged over each edge's carriers at 300 K", "program": "The DFT code and BoltzTraP2 26.3.1", "known_error": "We have no test on bands as narrow as its holes', whose masses depend strongly on the functional, and whose real carriers often hop as small polarons, while in our tests the electrons' masses of 12 semiconductors were 8% off HSE06's."}, "notes": ["A carrier's mass is the harmonic mean over directions.", "The distance to the next band is the least at one k-point, among the states within 0.1 eV of the edge.", "A density-of-states mass gives the effective density of states at 300 K, and can lie under the conductivity mass where a band isn't parabolic.", "Values are capped at 50 mₑ. A heavier mass is only rough, and the interpolation's noise can make it far too light.", "The remaining notes are on the crystal's structure and ground state.", "r²SCAN binds monovalent Cu in halides too weakly against divalent Cu and the metal, by 0.3 to 0.5 eV for each Cu atom in our tests against measurement. So it makes the real CuCl, CuBr and CuI unstable, and halides with less Cu too stable.", "r²SCAN+rVV10 puts Cu's and Ag's filled d levels too high, so such a compound's gap is typically 1 to 2 eV too narrow, and can close."], "structure": {"cell": {"a": 6.742, "b": 7.758, "c": 8.341, "alpha": 83.6, "beta": 89.42, "gamma": 65.46}, "sites": [["K", "1a", 0, 0, 0], ["Y", "2i", 0.0203, 0.4813, 0.2593], ["Cu", "1b", 0, 0, 0.5], ["Br", "2i", 0.1979, 0.7667, 0.7024], ["Br", "2i", 0.261, 0.2775, 1.0059], ["Br", "2i", 0.2638, 0.2617, 0.5407], ["Br", "2i", 0.2749, 0.671, 0.2554]], "relaxed_in": "r²SCAN+rVV10", "starting_structure": "a calculated one from the Alexandria database"}, "values": {"electron_mass_mₑ": 1.5, "electron_masses_by_direction_mₑ": {"along c": 0.5, "at 4° from a": 23, "at 4° from the normal to the ac plane": "over 50"}, "electron_mass_within_layers_mₑ": 1.0, "electron_density_of_states_mass_mₑ": 5.2, "effective_density_of_conduction_states_at_300_K_per_cm3": 2.9e+20, "conduction_bottom_at": "Γ", "distance_to_the_next_conduction_band_eV": 0.45, "hole_mass_mₑ": 11, "hole_masses_by_direction_mₑ": {"at 20° from the normal to the ac plane": 4.4, "at 19° from a": 32, "at 2° from the normal to the ab plane": "over 50"}, "hole_mass_within_layers_mₑ": 13, "hole_density_of_states_mass_mₑ": 8.7, "effective_density_of_valence_states_at_300_K_per_cm3": 6.4e+20, "valence_top_at": "Γ", "distance_to_the_next_valence_band_eV": 0.27}, "ground_state": {"method": "r²SCAN+rVV10", "program": "dft", "energy_above_hull_meV_per_atom": 80, "magnetic_order": "none"}, "notes_on_the_results": {"notes": ["Electrons, whose edge lies at Γ: 0.50 mₑ along c, 22.9 at 4° from a and 170 at 4° from the normal to the ac plane, with a harmonic mean of 1.48. Within the layers the mass runs from 0.50 mₑ along c to 97 at 6° from b, with a harmonic mean of 1.00. Their density-of-states mass, with all bands and valleys, is 5.17 mₑ. At the edge's own wavevector, the next band lies 0.85 eV higher. Among the states within 0.1 eV of the edge, that vertical distance falls to about 0.45 eV.", "Holes, whose edge lies at Γ: 4.37 mₑ at 20° from the normal to the ac plane, 32.5 at 19° from a and 73 at 2° from the normal to the ab plane, with a harmonic mean of 11.0. Within the layers the mass runs from 7.34 mₑ at 2° from b to 73 at 3° from the normal to the ab plane, with a harmonic mean of 13.3, or 12.8 with the heavier counted as 50. Their density-of-states mass, with all bands and valleys, is 8.71 mₑ. At the edge's own wavevector, the next band lies 0.40 eV lower. Among the states within 0.1 eV of the edge, that vertical distance falls to about 0.27 eV."]}, "run_times": {"this_property": ["r²SCAN+rVV10 single point with band energies, 5 runs (12 atoms, 36 k-points): from 6 s (bands at 74 k-points) to 24 s (bands at 320 k-points) on 16 vCPUs, summing to 93 s.", "BoltzTraP2, band interpolation and Boltzmann transport (12 atoms, 5 bands, 605 irreducible k-points): 6 s on 4 vCPUs (AMD EPYC).", "Together these used 25 vCPU-minutes."]}}